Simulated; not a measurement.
{"formula": "Ni5PdZn6", "space_group": "Cmmm", "property": "electric field gradients and quadrupole couplings", "method": {"name": "r²SCAN", "program": "our DFT code", "known_error": "In our tests on 74 crystals, 83 quadrupole couplings of various elements lay typically 10% from the measured ones, and within 25% four times in five, though small ones can be far off."}, "notes": ["The gradients are for atoms at rest. Vzz is the tensor's principal value of largest size. A coupling is the size of eQVzz/h, for the isotope's tabulated quadrupole moment Q (Stone, IAEA, INDC(NDS)-0833, 2021). A site's number counts its element's sites in the structure's order.", "The gradient at Pd is what is left of large parts that cancel. In our repeats of gradients over 0.3 × 10²¹ V/m² that passed our other checks, our DFT code's and VASP's sizes differed by over a quarter at 3 of 36 sites of Pd and 12 of 55 of Pt."], "caution": "Some of these results are doubtful; see the notes after them.", "values": {"sites": {"Ni1": {"Vzz_1e21_V_per_m2": 1.48, "asymmetry": 0.04, "isotope": "61Ni", "quadrupole_coupling_size_MHz": 5.8, "highest_NQR_line_MHz": 2.9}, "Ni2": {"Vzz_1e21_V_per_m2": 1.47, "asymmetry": 0.03, "isotope": "61Ni", "quadrupole_coupling_size_MHz": 5.77, "highest_NQR_line_MHz": 2.88}, "Ni3": {"Vzz_1e21_V_per_m2": 2.6, "asymmetry": 0.01, "isotope": "61Ni", "quadrupole_coupling_size_MHz": 10.2, "highest_NQR_line_MHz": 5.09}, "Pd": {"Vzz_1e21_V_per_m2": 4.77, "asymmetry": 0.08, "isotope": "105Pd", "quadrupole_coupling_size_MHz": 76.2, "highest_NQR_line_MHz": 22.8}, "Zn1": {"Vzz_1e21_V_per_m2": -1.49, "asymmetry": 0.57, "Vzz_axis": "along c", "isotope": "67Zn", "quadrupole_coupling_size_MHz": 4.38, "highest_NQR_line_MHz": 1.25}, "Zn2": {"Vzz_1e21_V_per_m2": -1.36, "asymmetry": 0.28, "Vzz_axis": "along c", "isotope": "67Zn", "quadrupole_coupling_size_MHz": 4.0, "highest_NQR_line_MHz": 1.18}}}, "structure": {"cell": {"a": 3.848, "b": 11.57, "c": 6.463}, "sites": [["Ni", "2a", 0, 0, 0], ["Ni", "4i", 0, 0.3337, 0], ["Ni", "4j", 0, 0.3298, 0.5], ["Pd", "2d", 0, 0, 0.5], ["Zn", "4l", 0, 0.5, 0.2401], ["Zn", "8n", 0, 0.1696, 0.2445]], "relaxed_in": "r²SCAN", "starting_structure": "a calculated one from the Alexandria database"}, "ground_state": {"method": "r²SCAN", "program": "our DFT code", "energy_above_hull_meV_per_atom": 17, "magnetic_order": "none"}, "notes_on_the_results": {"notes": ["The gradient at Ni1, Ni2 and Ni3 is less sure than the known error says. In our repeats of gradients over 0.3 × 10²¹ V/m² that passed our other checks, our DFT code's and VASP's sizes differed by over a quarter at 17 of 48 sites of Ni and 12 of 44 of Ir, against 4% of all others.", "At Ni1, Ni2, Ni3 and Pd, a coarser mesh of k-points may change the gradient by up to a quarter, or by 0.04 × 10²¹ V/m² where it is small."]}, "run_times": {"this_property": ["Our DFT code, r²SCAN single point with electric field gradients (12 atoms, 1,344 k-points): 26 s on 16 vCPUs (AMD EPYC).", "Our DFT code, r²SCAN single point with electric field gradients (12 atoms, 600 k-points): 60 s on 4 vCPUs (AMD EPYC).", "Together these used 11 vCPU-minutes."]}}